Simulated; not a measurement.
{"material": "amorphous SiO₂/largely crystalline HfO₂ with an oxide layer of 75% Ra and 25% Ta", "family": "dipole layers between amorphous silica and largely crystalline hafnia", "design": {"dopant": "Ra", "codopant": "Ta", "share": 25}, "added_cations_1e14_per_cm2": {"Ra": 5.44, "Ta": 1.81}, "method": "Learned potentials made this structure. NEP89 quenched the two films, and PET-MAD relaxed them, and then, with every mass set to 25 u, melted the middle of the stack at 5000 K, held it at 3200 K for 4.5 ps, cooled it to 1400 K in 9 ps and then to 100 K, and relaxed it. r²SCAN at 500 eV (PAW, Γ point, dipole correction) then relaxed it for up to 12 steps, towards 0.12 eV/Å. Atoms tagged 0 stayed where the potentials put them, and those tagged 2 moved as one body. The undoped stacks' and crystalline oxides' values were calculated beforehand in the DFT code, with the same PAW files. A threshold shift is the vacuum step of a blank, which is the same stack with a layer of HfO₂, less this stack's.", "check_against_measurements": "This method missed its check: for six elements, differences between mean shifts were 0.32 V off, where 0.25 was allowed and predicting no change gives 0.44. That supports a large change's direction, and not its size. The other quantities are unchecked. No measured shift was compared for Ra.", "limits": "There is no silicon channel, gate metal or fixed charge, and the layer was put at the interface by hand. The potentials have no explicit long-range electrostatics. PET-MAD's energies favour large dipoles more than r²SCAN's do, so it probably exaggerates differences between layers. The slab's free faces can set its gap. The melt's height is fixed by an assumed volume for each oxide, which the added thickness mostly repeats.", "note": "This is one small glass. Its step scatters from glass to glass by 0.6 to 1.2 V, depending on the layer, so only the mean of many is a prediction. A state's shares are as the DFT code divides it among the atoms, and another division would give other shares.", "zero_of_the_shifts": "The blank only adds HfO₂ to HfO₂, which should shift nothing, yet its vacuum step lies 0.26 ± 0.05 V from that of the stack with no layer, for an unknown cause. So the zero of these shifts is unsure by about that much, and those from the blank were mostly more negative than the measured ones.", "threshold_shift_of_all_cells_V": {"mean": -0.951, "standard_error": 0.089, "cells": 128, "mean_from_the_stack_with_no_layer": -0.686}, "r2SCAN": {"vacuum_step_hafnia_less_silica_eV": 0.907, "slab_gap_eV": 2.49, "highest_filled_state_shares": {"O": 0.92, "Si": 0.0, "Hf": 0.02, "Ra": 0.06, "Ta": 0.0}, "lowest_empty_state_shares": {"O": 0.67, "Si": 0.27, "Hf": 0.0, "Ra": 0.03, "Ta": 0.03}, "threshold_shift_V": -2.5, "largest_force_left_eV_per_angstrom": 0.098, "dopants": {"Ra": {"effective_coordination_number": 5.08, "oxygen_bond_angstrom": 2.711, "share_of_its_oxygens_on_Si": 0.14, "share_of_its_oxygens_on_Hf": 0.79}, "Ta": {"effective_coordination_number": 3.91, "oxygen_bond_angstrom": 1.864, "share_of_its_oxygens_on_Si": 0.12, "share_of_its_oxygens_on_Hf": 0.62}}, "Si_O_Si_bridges": 45, "oxygens_on_one_Si": 5, "O_O_bonds": 0}, "structure_from_the_learned_potentials": {"cell_angstrom": [10.5, 10.5, 30.0], "elements": "O O O Si O Si O Si O O O Si Si O Si O Si O O Si O O O Si Si O O O Si Si O Si O Si O Si O Si O Si O O Si O Si O O O O Si O O O O O O O O O O Si O Si O Si O O O O O Si O O O O O Hf O Hf Hf Hf Hf O O O O Hf O O Hf O O Hf O O Hf O O Hf O O O Hf O O O O Hf O Hf Hf O O O Hf O Hf O Hf O Hf O O Hf O O O O O O O O O O Hf Hf O Hf O Hf O O Hf O Ra O O O Ta Ra Ra O O O O Ra Ta Ra O O O O Ra", "tags": "0001011001011100000101101101110001101010100110110100101011000011010100011111211122112121222222122211211121212212221112121112222121121121221221121111111111111111111", "positions_angstrom": [[5.747, 2.725, 7.618], [1.735, 3.892, 5.649], [0.318, 4.396, 7.796], [6.074, 3.309, 9.082], [6.294, 5.914, 7.478], [4.366, 4.719, 11.188], [3.707, 1.891, 11.028], [0.259, 4.372, 6.168], [9.318, 0.576, 5.388], [0.139, 5.374, 13.266], [5.131, 6.697, 5.382], [9.778, 8.721, 10.911], [0.937, 4.763, 9.23], [1.234, 1.812, 11.721], [8.843, 1.992, 6.048], [10.344, 5.91, 5.765], [7.461, 5.685, 8.58], [9.013, 8.357, 6.028], [1.593, 8.544, 7.752], [6.986, 8.143, 10.374], [6.5, 4.325, 5.427], [5.705, 8.914, 9.729], [10.343, 9.932, 11.797], [5.953, 2.95, 6.029], [1.657, 7.714, 9.096], [6.868, 8.146, 11.975], [3.918, 0.04, 8.614], [0.031, 5.246, 10.533], [0.314, 6.128, 11.886], [4.325, 8.982, 8.918], [9.634, 3.344, 5.558], [9.035, 6.769, 6.23], [1.346, 0.962, 8.42], [2.324, 2.779, 11.038], [2.876, 4.206, 11.668], [6.416, 5.857, 5.849], [0.368, 8.182, 9.879], [2.049, 9.017, 6.269], [6.191, 2.142, 10.207], [10.226, 0.905, 8.451], [7.124, 6.602, 9.877], [4.352, 7.884, 7.721], [3.193, 3.701, 6.377], [1.848, 6.127, 8.986], [3.241, 7.521, 11.612], [0.735, 9.336, 5.412], [3.077, 8.251, 9.943], [5.36, 2.857, 16.76], [9.304, 1.963, 7.617], [5.252, 2.159, 11.551], [8.743, 6.346, 7.802], [9.842, 10.011, 7.724], [1.695, 3.404, 9.673], [4.4, 3.028, 5.464], [8.384, 8.948, 10.124], [3.531, 5.275, 6.858], [4.892, 4.34, 9.67], [5.341, 3.765, 12.11], [7.236, 1.981, 5.713], [2.794, 10.474, 6.377], [9.833, 9.723, 6.124], [7.792, 6.409, 5.274], [10.252, 1.088, 11.549], [9.226, 1.722, 12.533], [3.943, 6.858, 6.485], [9.807, 1.123, 9.983], [7.516, 4.09, 8.897], [1.753, 6.896, 11.779], [2.828, 7.73, 5.671], [3.059, 2.506, 7.5], [2.815, 0.906, 7.729], [5.756, 1.286, 12.766], [3.507, 6.67, 18.013], [4.003, 9.256, 18.806], [1.184, 6.308, 16.373], [9.601, 7.367, 11.912], [0.455, 5.572, 24.295], [3.641, 8.64, 12.595], [10.282, 5.602, 15.277], [0.61, 9.573, 20.723], [2.206, 8.237, 23.191], [7.454, 5.573, 24.295], [0.072, 6.027, 18.832], [0.84, 3.793, 19.021], [7.455, 6.825, 22.712], [7.206, 7.097, 19.447], [9.204, 8.236, 23.194], [5.477, 8.762, 20.905], [7.452, 4.101, 22.908], [5.701, 2.985, 23.198], [0.453, 9.352, 22.908], [9.203, 4.425, 24.723], [7.456, 0.321, 24.301], [7.452, 1.574, 22.72], [0.462, 8.591, 19.072], [0.454, 0.32, 24.302], [5.709, 9.674, 24.723], [2.204, 4.423, 24.725], [0.852, 2.044, 20.014], [2.148, 5.762, 20.318], [7.457, 9.354, 22.904], [3.752, 4.027, 18.916], [6.947, 5.331, 20.637], [8.503, 5.554, 16.3], [5.699, 1.617, 24.674], [6.822, 8.1, 14.663], [2.202, 6.865, 24.663], [0.311, 4.924, 20.776], [5.704, 6.868, 24.665], [3.953, 5.573, 24.294], [5.549, 2.709, 18.722], [3.951, 4.1, 22.905], [9.202, 9.672, 24.726], [9.206, 1.615, 24.674], [1.985, 5.385, 18.212], [8.97, 5.717, 20.727], [7.728, 7.416, 16.431], [2.202, 1.613, 24.676], [9.248, 7.415, 19.377], [5.702, 4.427, 24.72], [3.924, 10.103, 20.649], [5.071, 6.12, 20.439], [9.996, 0.615, 20.03], [2.202, 2.982, 23.2], [0.454, 6.824, 22.71], [3.954, 6.825, 22.71], [2.207, 9.671, 24.721], [6.765, 4.448, 18.882], [9.206, 6.866, 24.667], [2.126, 3.259, 21.17], [2.093, 0.512, 20.265], [0.454, 1.573, 22.718], [2.34, 8.651, 21.168], [4.903, 1.158, 19.912], [9.202, 2.985, 23.199], [3.758, 4.618, 20.78], [3.951, 1.574, 22.718], [5.707, 8.237, 23.191], [9.74, 3.147, 20.946], [3.956, 0.32, 24.301], [3.959, 9.353, 22.907], [9.321, 8.515, 21.08], [5.143, 7.602, 19.058], [0.454, 4.1, 22.908], [7.472, 0.175, 20.376], [2.453, 3.979, 16.612], [8.783, 8.419, 17.636], [4.336, 6.324, 11.388], [1.461, 2.472, 16.203], [1.907, 9.026, 17.218], [4.546, 10.194, 14.336], [5.911, 7.449, 17.141], [2.364, 1.24, 15.195], [9.317, 7.4, 14.695], [5.67, 3.63, 21.073], [4.808, 5.114, 16.08], [7.904, 7.288, 13.373], [7.715, 2.9, 13.898], [10.424, 3.473, 15.508], [7.224, 1.721, 18.468], [0.963, 1.566, 17.729], [7.463, 5.567, 13.416], [8.884, 3.41, 17.934]]}, "structure_after_r2SCAN": {"cell_angstrom": [10.5, 10.5, 30.0], "elements": "O O O Si O Si O Si O O O Si Si O Si O Si O O Si O O O Si Si O O O Si Si O Si O Si O Si O Si O Si O O Si O Si O O O O Si O O O O O O O O O O Si O Si O Si O O O O O Si O O O O O Hf O Hf Hf Hf Hf O O O O Hf O O Hf O O Hf O O Hf O O Hf O O O Hf O O O O Hf O Hf Hf O O O Hf O Hf O Hf O Hf O O Hf O O O O O O O O O O Hf Hf O Hf O Hf O O Hf O Ra O O O Ta Ra Ra O O O O Ra Ta Ra O O O O Ra", "tags": "0001011001011100000101101101110001101010100110110100101011000011010100011111211122112121222222122211211121212212221112121112222121121121221221121111111111111111111", "positions_angstrom": [[5.747, 2.725, 7.618], [1.735, 3.892, 5.649], [0.318, 4.396, 7.796], [6.073, 3.296, 9.101], [6.294, 5.914, 7.478], [4.352, 4.668, 11.189], [3.656, 1.88, 10.907], [0.259, 4.372, 6.168], [9.318, 0.576, 5.388], [0.105, 5.184, 13.179], [5.131, 6.697, 5.382], [9.784, 8.7, 10.954], [0.934, 4.792, 9.23], [1.172, 1.825, 11.67], [8.843, 1.992, 6.048], [10.344, 5.91, 5.765], [7.461, 5.685, 8.58], [9.013, 8.357, 6.028], [1.593, 8.544, 7.752], [7.004, 8.149, 10.389], [6.5, 4.325, 5.427], [5.738, 8.912, 9.689], [10.293, 9.938, 11.831], [5.953, 2.95, 6.029], [1.678, 7.742, 9.13], [6.883, 8.175, 11.974], [3.918, 0.04, 8.614], [-0.011, 5.272, 10.479], [0.288, 6.074, 11.89], [4.329, 8.975, 8.941], [9.634, 3.344, 5.558], [9.035, 6.769, 6.23], [1.346, 0.962, 8.42], [2.287, 2.764, 11.012], [2.853, 4.168, 11.665], [6.416, 5.857, 5.849], [0.412, 8.251, 9.91], [2.049, 9.017, 6.269], [6.158, 2.097, 10.178], [10.226, 0.905, 8.451], [7.119, 6.605, 9.861], [4.352, 7.884, 7.721], [3.193, 3.701, 6.377], [1.838, 6.153, 8.959], [3.233, 7.462, 11.712], [0.735, 9.336, 5.412], [3.102, 8.25, 9.952], [4.975, 1.68, 16.562], [9.304, 1.963, 7.617], [5.183, 2.066, 11.513], [8.743, 6.346, 7.802], [9.842, 10.011, 7.724], [1.69, 3.432, 9.645], [4.4, 3.028, 5.464], [8.42, 8.903, 10.103], [3.531, 5.275, 6.858], [4.9, 4.339, 9.656], [5.294, 3.669, 12.079], [7.236, 1.981, 5.713], [2.794, 10.474, 6.377], [9.833, 9.723, 6.124], [7.792, 6.409, 5.274], [10.199, 1.085, 11.552], [9.14, 1.748, 12.47], [3.943, 6.858, 6.485], [9.794, 1.082, 9.964], [7.516, 4.09, 8.897], [1.738, 6.826, 11.763], [2.828, 7.73, 5.671], [3.059, 2.506, 7.5], [2.815, 0.906, 7.729], [5.643, 1.172, 12.712], [3.298, 5.808, 17.95], [3.752, 8.401, 18.699], [0.889, 5.756, 16.378], [9.626, 7.34, 11.934], [0.166, 4.658, 24.14], [3.621, 8.554, 12.713], [10.072, 5.121, 15.185], [0.344, 8.686, 20.546], [1.917, 7.323, 23.035], [7.164, 4.659, 24.14], [-0.313, 5.068, 18.709], [0.67, 2.936, 18.749], [7.166, 5.912, 22.556], [6.924, 6.172, 19.302], [8.915, 7.322, 23.038], [5.192, 7.853, 20.796], [7.163, 3.188, 22.752], [5.412, 2.072, 23.042], [0.164, 8.438, 22.752], [8.913, 3.511, 24.567], [7.166, -0.593, 24.146], [7.163, 0.661, 22.564], [0.249, 7.588, 18.961], [0.165, -0.594, 24.146], [5.419, 8.76, 24.567], [1.915, 3.509, 24.57], [0.643, 1.15, 19.693], [1.864, 4.85, 20.182], [7.168, 8.44, 22.749], [3.551, 3.091, 18.743], [6.645, 4.402, 20.442], [8.235, 4.971, 16.092], [5.41, 0.704, 24.518], [6.771, 7.973, 14.736], [1.913, 5.952, 24.508], [0.012, 3.99, 20.605], [5.415, 5.954, 24.51], [3.664, 4.659, 24.138], [5.292, 1.716, 18.556], [3.661, 3.186, 22.75], [8.913, 8.758, 24.57], [8.916, 0.702, 24.518], [1.669, 4.673, 18.101], [8.664, 4.791, 20.628], [7.459, 6.848, 16.37], [1.912, 0.699, 24.521], [8.956, 6.523, 19.292], [5.412, 3.513, 24.564], [3.65, 9.218, 20.542], [4.781, 5.204, 20.298], [9.794, -0.283, 19.753], [1.913, 2.069, 23.045], [0.164, 5.911, 22.555], [3.665, 5.912, 22.555], [1.917, 8.757, 24.565], [6.421, 3.542, 18.652], [8.917, 5.952, 24.512], [1.838, 2.327, 20.988], [1.854, -0.41, 19.962], [0.164, 0.659, 22.563], [2.072, 7.797, 21.033], [4.678, 0.244, 19.798], [8.913, 2.071, 23.044], [3.488, 3.667, 20.593], [3.662, 0.66, 22.563], [5.418, 7.323, 23.036], [9.524, 2.228, 20.677], [3.667, -0.594, 24.145], [3.669, 8.439, 22.752], [9.053, 7.64, 20.943], [4.862, 6.745, 18.958], [0.165, 3.186, 22.753], [7.248, -0.804, 20.188], [2.223, 3.396, 16.453], [8.408, 7.749, 17.717], [4.314, 6.271, 11.393], [1.196, 1.929, 16.012], [1.656, 8.439, 17.126], [4.592, 10.226, 14.685], [5.654, 6.689, 17.02], [2.087, 0.895, 14.836], [9.2, 6.993, 14.704], [5.395, 2.726, 20.922], [4.682, 4.243, 16.253], [7.803, 7.201, 13.399], [7.538, 2.867, 13.852], [10.193, 2.995, 15.333], [7.0, 0.85, 18.295], [0.74, 0.761, 17.403], [7.245, 5.522, 13.274], [8.633, 2.612, 17.76]]}, "run_times": ["melt and quench of 2 cells with the learned potential PET-MAD, 64 runs (163 atoms): 2,093 to 5,482 s each on 4 vCPUs (AMD EPYC, Intel Xeon).", "r²SCAN relaxation, 128 runs (163 atoms): 359 to 2,235 s each on 16 vCPUs (AMD EPYC, Intel Xeon).", "HSE06 single point, 4 runs (163 atoms): 521 to 1,198 s each on 16 vCPUs (AMD EPYC, Intel Xeon)."]}